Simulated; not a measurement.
{"formula": "Sr2AgZn3Si4", "space_group": "P-4m2", "property": "electric field gradients and quadrupole couplings", "method": {"name": "r²SCAN", "program": "dft", "known_error": "In our tests on 74 crystals, 83 quadrupole couplings of various elements lay typically 10% from the measured ones, and within 25% four times in five, though small ones can be far off."}, "notes": ["The gradients are for atoms at rest. Vzz is the tensor's principal value of largest size. A coupling is the size of eQVzz/h, for the isotope's tabulated quadrupole moment Q (Stone, IAEA, INDC(NDS)-0833, 2021). A site's number counts its element's sites in the structure's order."], "caution": "Some of these results are doubtful; see the notes after them.", "values": {"sites": {"Sr": {"Vzz_1e21_V_per_m2": 1.83, "asymmetry": 0.57, "isotope": "87Sr", "quadrupole_coupling_size_MHz": 13.5, "highest_NQR_line_MHz": 2.19}, "Ag": {"Vzz_1e21_V_per_m2": -3.22, "asymmetry": 0.0}, "Zn1": {"Vzz_1e21_V_per_m2": -2.11, "asymmetry": 0.0, "Vzz_axis": "along c", "isotope": "67Zn", "quadrupole_coupling_size_MHz": 6.22, "highest_NQR_line_MHz": 1.87}, "Zn2": {"Vzz_1e21_V_per_m2": -3.42, "asymmetry": 0.08, "Vzz_axis": "along c (towards a neighbouring Si)", "isotope": "67Zn", "quadrupole_coupling_size_MHz": 10.1, "highest_NQR_line_MHz": 3.02}, "Si1": {"Vzz_1e21_V_per_m2": -5.32, "asymmetry": 0.0}, "Si2": {"Vzz_1e21_V_per_m2": -5.5, "asymmetry": 0.0}, "Si3": {"Vzz_1e21_V_per_m2": -0.32, "asymmetry": 0.36}}}, "structure": {"cell": {"a": 4.271, "c": 10.611}, "sites": [["Sr", "2g", 0, 0.5, 0.2512], ["Ag", "1a", 0, 0, 0], ["Zn", "1b", 0.5, 0.5, 0], ["Zn", "2g", 0, 0.5, 0.6331], ["Si", "1c", 0.5, 0.5, 0.5], ["Si", "1d", 0, 0, 0.5], ["Si", "2g", 0, 0.5, 0.8642]], "relaxed_in": "r²SCAN", "starting_structure": "a calculated one from the Alexandria database"}, "ground_state": {"method": "r²SCAN", "program": "dft", "energy_above_hull_meV_per_atom": 70, "magnetic_order": "none"}, "notes_on_the_results": {"notes": ["At Sr, Ag, Si1, Si2 and Si3, a coarser mesh of k-points may change the gradient by up to a quarter, or by 0.04 × 10²¹ V/m² where it is small."]}, "run_times": {"this_property": ["r²SCAN single point with electric field gradients (10 atoms, 2,000 k-points): 19 s on 16 vCPUs (AMD EPYC).", "r²SCAN single point with electric field gradients (10 atoms, 968 k-points): 38 s on 4 vCPUs (AMD EPYC).", "Together these used 7.6 vCPU-minutes."]}}